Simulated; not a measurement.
{"formula": "FrCeZnTe3", "space_group": "Cmcm", "property": "relaxed structure and formation energy", "method": {"name": "r²SCAN+rVV10", "program": "dft", "known_error": "On compounds with a large volume per atom in our tests, it missed measured formation enthalpies by 0.06 eV per atom and volumes by 1.7% on average."}, "notes": ["A learned potential took the relaxation's first steps, and DFT finished it. No distortion of lower symmetry was looked for, except any that an order of spins or orbitals brings, so the crystal may be unstable against one.", "The values with spin–orbit coupling rest on a further run, with no atom moved and the spins started along c. All the others leave it out.", "The hull is built from a list of measured and predicted phases of these elements, in the same method. Most of those were relaxed by a learned potential and then loosely by DFT, which in a few left the potential's cell as it was.", "A label such as Te1 counts that element's sites, in the structure's order.", "Our list of phases has no other structure of this formula, so none was compared.", "Nearly all the compounds of Fr from which the hull is built are copies of like elements' compounds, so a missing competing phase is likelier than usual.", "r²SCAN leaves the 4f electron of trivalent Ce at the Fermi level, which can make an insulator a metal. A partly filled 4f shell has several states in r²SCAN, and a calculation can end in one that is up to 0.1 eV per atom above the lowest.", "Francium has no stable isotope, so this crystal is radioactive.", "Its gap is called direct or indirect in the zone of the magnetic cell, which is twice as large as the crystal's primitive cell and folds its bands.", "r²SCAN+rVV10 can choose the wrong magnetic order, or give one to a crystal that really has none.", "The moment on Ce is the spin alone, without the orbital moment, which opposes the spin and is usually larger."], "caution": "Some of these results are doubtful; see the notes after them.", "structure": {"cell": {"a": 4.516, "b": 16.98, "c": 12.034}, "sites": [["Fr", "4c", 0, 0.2588, 0.25], ["Ce", "4a", 0, 0, 0], ["Zn", "4c", 0, 0.541, 0.25], ["Te", "4c", 0, 0.9447, 0.25], ["Te", "8f", 0, 0.3758, 0.5644]], "relaxed_in": "r²SCAN+rVV10", "before_relaxation": {"source": "a guess, made by putting other elements into another crystal's structure, with its cell estimated from like compounds, by learned potentials and a fit to DFT's volumes", "space_group": "Cmcm", "cell": {"a": 4.569, "b": 17.394, "c": 12.146}, "sites": [["Fr", "4c", 0, 0.2571, 0.25], ["Ce", "4a", 0, 0, 0], ["Zn", "4c", 0, 0.5399, 0.25], ["Te", "4c", 0, 0.944, 0.25], ["Te", "8f", 0, 0.3772, 0.5656]]}}, "values": {"formation_energy_eV_per_atom": -1.287, "energy_above_hull_meV_per_atom": 0, "band_gap_eV": 1.05, "gap_is_direct": true, "least_direct_gap_eV": 1.05, "density_g_per_cm3": 5.84, "volume_Å3_per_atom": 38.45, "magnetic_order": "antiferromagnetic", "kind_of_order_is_decided_in_this_method": false, "net_moment_μB_per_formula_unit": 0.0, "formation_energy_with_spin_orbit_eV_per_atom": -1.281, "band_gap_with_spin_orbit_eV": 1.0, "dimensions_of_bonding": 3, "is_polar": false, "nearest_neighbours_Å": {"Zn–Te": 2.64, "Ce–Te": 3.15, "Fr–Te": 3.88}, "neighbours": {"Fr": "8 Te (2 at 3.88, 4 at 3.91 and 2 at 4.27 Å)", "Ce": "6 Te (2 at 3.15 and 4 at 3.19 Å) [CeTe₆ octahedron]", "Zn": "4 Te (2 at 2.64 and 2 at 2.79 Å) [ZnTe₄ tetrahedron, angles 108 to 115°]", "Te1": "2 Zn at 2.79 Å (108° apart), 2 Ce at 3.15 Å and 2 Fr at 3.88 Å", "Te2": "1 Zn at 2.64 Å, 2 Ce at 3.19 Å and 3 Fr (2 at 3.91 and 1 at 4.27 Å)"}, "shortest_distances_of_other_pairs_Å": {"Ce–Zn": 3.83}, "lowest_mixture_of_other_formulas": [{"formula": "FrCeTe2", "space_group": "R-3m", "share_of_atoms": 0.667, "formation_energy_eV_per_atom": -1.639, "structure_is_by_analogy": true}, {"formula": "ZnTe", "space_group": "F-43m", "share_of_atoms": 0.333, "formation_energy_eV_per_atom": -0.534, "structure_is_from": "the Materials Project"}], "energy_above_that_mixture_meV_per_atom": -17}, "notes_on_the_results": {"notes": ["Through its 6 Te, Ce shares edges with 2 Ce and 4 Zn, and corners with 2 Ce (Ce–Te–Ce 145°). Through its 4 Te, Zn shares edges with 4 Ce, and corners with 2 Zn (Zn–Te–Zn 108°). That count leaves out Fr.", "The formation energy is relative to bcc Fr (a calculated form, as the solid has never been made), fcc Ce, hcp Zn and trigonal Te.", "The relaxed crystal is itself among the listed phases, one built by analogy with a form of CsNdZnTe₃.", "The magnetic order is undecided, since the states that were compared may fill their orbitals differently.", "Beside the open 4f shell of trivalent Ce, the gap in r²SCAN+rVV10 usually opens at the 4f levels, and one of this size was typically a third of HSE06's in our tests."]}, "run_times": {"relaxation_and_ground_state": ["The learned potential PET-MAD, first guess at the structure, which DFT may not use (12 atoms): 15 s on 4 vCPUs (Intel Xeon).", "r²SCAN+rVV10 single point, 3 runs (12 atoms): from 37 s (40 k-points, light settings) to 8.5 min (24 k-points, spin-polarised) on 4 vCPUs (Intel Xeon), summing to 17 min.", "r²SCAN+rVV10 single point, 11 runs (spin-polarised): from 53 s (24 atoms, 20 k-points, light settings) to 6.8 min (12 atoms, 96 k-points) on 16 vCPUs, summing to 36 min.", "r²SCAN+rVV10 relaxation, 4 runs (spin-polarised): from 5.5 min (12 atoms, 96 k-points, 2 steps) to 8.0 min (12 atoms, 40 k-points, 11 steps) on 16 vCPUs (Intel Xeon), summing to 26 min.", "r²SCAN+rVV10 single point with band energies, 4 runs (24 atoms, spin-polarised): from 2.5 min (8 k-points, bands at 14 k-points) to 5.8 min (48 k-points, bands at 54 k-points) on 16 vCPUs (Intel Xeon), summing to 16 min.", "r²SCAN+rVV10+SOC single point with band energies (24 atoms, 8 k-points, bands at 14 k-points): 23 min on 16 vCPUs (Intel Xeon).", "Together these used 28 vCPU-hours."]}}